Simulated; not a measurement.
{"formula": "K4CuAgAs2", "space_group": "C2/m", "property": "electric field gradients and quadrupole couplings", "method": {"name": "r²SCAN+rVV10", "program": "dft", "known_error": "In our tests on 74 crystals, 83 quadrupole couplings of various elements lay typically 10% from the measured ones, and within 25% four times in five, though small ones can be far off."}, "notes": ["The gradients are for atoms at rest. Vzz is the tensor's principal value of largest size. A coupling is the size of eQVzz/h, for the isotope's tabulated quadrupole moment Q (Stone, IAEA, INDC(NDS)-0833, 2021).", "The remaining notes are on the crystal's structure and ground state.", "The gap in r²SCAN+rVV10 is typically 20 to 30% too narrow, by our tests."], "structure": {"cell": {"a": 7.716, "b": 9.914, "c": 5.857, "beta": 92.03}, "sites": [["K", "8j", 0.1427, 0.3296, 0.2505], ["Cu", "2a", 0, 0, 0], ["Ag", "2c", 0, 0, 0.5], ["As", "4i", 0.2505, 0, 0.2337]], "relaxed_in": "r²SCAN+rVV10", "starting_structure": "a calculated one from the Open Quantum Materials Database"}, "values": {"sites": {"K": {"Vzz_1e21_V_per_m2": -1.19, "asymmetry": 0.39, "isotope": "39K", "quadrupole_coupling_size_MHz": 1.73, "highest_NQR_line_MHz": 0.889}, "Cu": {"Vzz_1e21_V_per_m2": -8.44, "asymmetry": 0.08, "Vzz_axis": "towards a neighbouring As", "isotope": "63Cu", "quadrupole_coupling_size_MHz": 44.9, "highest_NQR_line_MHz": 22.5}, "Ag": {"Vzz_1e21_V_per_m2": -21.3, "asymmetry": 0.15}, "As": {"Vzz_1e21_V_per_m2": 6.0, "asymmetry": 0.31, "isotope": "75As", "quadrupole_coupling_size_MHz": 45.1, "highest_NQR_line_MHz": 22.9}}}, "ground_state": {"method": "r²SCAN+rVV10", "program": "dft", "energy_above_hull_meV_per_atom": 1, "magnetic_order": "none"}, "notes_on_the_results": {"notes": ["By Löwdin's projections, Cu's d orbitals hold 9.81 electrons, and dxy + dx²−y² − (dxz + dyz)/2 − dz² is +0.14, with z along the axis of Vzz. These counts move charge from anions to cations, so they compare only between sites with like neighbours, and to about 0.03 electron. A positive imbalance makes Vzz more positive, but uneven p orbitals, which aren't counted, often outweigh it."]}, "run_times": {"this_property": ["r²SCAN+rVV10 single point with electric field gradients (8 atoms, 180 k-points): 31 s on 4 vCPUs (Intel Xeon).", "r²SCAN+rVV10 single point (8 atoms, 180 k-points): 39 s on 4 vCPUs (Intel Xeon).", "Together these used 4.7 vCPU-minutes."]}}